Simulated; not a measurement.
{"formula": "Sr3Al2HfO8", "space_group": "P-3m1", "property": "infrared spectrum", "method": {"name": "r²SCAN, from the harmonic vibrations at Γ and the Born charges", "program": "dft", "known_error": "In our tests of r²SCAN on 200 measured infrared and Raman lines of 41 crystals, half of the frequencies were within 1.6% and nine in ten within 7%, soft ones worst, but no intensity was compared with a measurement."}, "notes": ["By symmetry, the optical modes are 5A1g + 6Eg, seen in Raman spectra alone; 6A2u + 7Eu, seen in infrared spectra alone; and A1u + A2g, seen in neither.", "Only a few kinds of bond are examined in naming a mode's motion, so it may also stretch others.", "The lines are at their harmonic, transverse frequencies, and a negative one is imaginary. Stability away from Γ wasn't calculated. Intensities are areas, averaged over directions and for a mole of the formula as it's written. A relative one has the largest as 100, and is null where symmetry forbids the line. Brackets give the direction of the field that is absorbed. Only the main shares of the kinetic energy are given.", "The values leave out spin–orbit coupling.", "The remaining notes are on the crystal's structure and ground state.", "The gap in r²SCAN is typically 20 to 30% too narrow, by our tests."], "caution": "Some of these results are doubtful; see the notes after them.", "structure": {"cell": {"a": 5.619, "c": 7.082}, "sites": [["Sr", "1a", 0, 0, 0], ["Sr", "2d", "1/3", "2/3", 0.3427], ["Al", "2d", "1/3", "2/3", 0.7868], ["Hf", "1b", 0, 0, 0.5], ["O", "2d", "1/3", "2/3", 0.0256], ["O", "6i", 0.1695, 0.8305, 0.6754]], "relaxed_in": "r²SCAN", "starting_structure": "a calculated one from the Alexandria database"}, "values": {"infrared_active_lines": 13, "strongest_line_cm-1": null, "as_calculated_for_the_unstable_structure": {"strongest_line_cm-1": 703, "its_intensity_km_per_mol": 3583, "total_intensity_km_per_mol": 11046, "highest_polar_longitudinal_frequency_cm-1": 993, "lines": [{"frequency_cm-1": -115, "symmetry": "Eu (⊥ c)", "relative_intensity": 23, "raman_active": false, "kinetic_energy": "O 60%, Sr 39%"}, {"frequency_cm-1": 50, "symmetry": "A2g", "relative_intensity": null, "raman_active": false, "kinetic_energy": "O 100%", "motion": "turns AlO₄ groups"}, {"frequency_cm-1": 61, "symmetry": "Eg", "relative_intensity": null, "raman_active": true, "kinetic_energy": "O 96%", "motion": "turns AlO₄ groups"}, {"frequency_cm-1": 103, "symmetry": "Eu (⊥ c)", "relative_intensity": 7, "raman_active": false, "kinetic_energy": "Sr 60%, O 34%"}, {"frequency_cm-1": 104, "symmetry": "A2u (∥ c)", "relative_intensity": 9, "raman_active": false, "kinetic_energy": "Sr 85%"}, {"frequency_cm-1": 118, "symmetry": "Eg", "relative_intensity": null, "raman_active": true, "kinetic_energy": "Sr 98%"}, {"frequency_cm-1": 129, "symmetry": "Eu (⊥ c)", "relative_intensity": 14, "raman_active": false, "kinetic_energy": "Sr 53%, O 27%, Hf 16%"}, {"frequency_cm-1": 139, "symmetry": "A1g", "relative_intensity": null, "raman_active": true, "kinetic_energy": "Sr 89%"}, {"frequency_cm-1": 160, "symmetry": "A1u", "relative_intensity": null, "raman_active": false, "kinetic_energy": "O 100%", "motion": "turns AlO₄ groups"}, {"frequency_cm-1": 164, "symmetry": "A2u (∥ c)", "relative_intensity": 4, "raman_active": false, "kinetic_energy": "Sr 50%, Hf 44%"}, {"frequency_cm-1": 208, "symmetry": "Eg", "relative_intensity": null, "raman_active": true, "kinetic_energy": "O 87%", "motion": "shifts AlO₄ groups"}, {"frequency_cm-1": 227, "symmetry": "Eu (⊥ c)", "relative_intensity": 28, "raman_active": false, "kinetic_energy": "O 57%, Hf 39%"}, {"frequency_cm-1": 310, "symmetry": "A2u (∥ c)", "relative_intensity": 31, "raman_active": false, "kinetic_energy": "O 52%, Hf 26%, Sr 17%"}, {"frequency_cm-1": 311, "symmetry": "Eu (⊥ c)", "relative_intensity": 11, "raman_active": false, "kinetic_energy": "O 91%", "motion": "bends AlO₄ groups"}, {"frequency_cm-1": 339, "symmetry": "A1g", "relative_intensity": null, "raman_active": true, "kinetic_energy": "O 70%, Al 26%", "motion": "shifts AlO₄ groups"}, {"frequency_cm-1": 362, "symmetry": "Eg", "relative_intensity": null, "raman_active": true, "kinetic_energy": "O 92%", "motion": "bends AlO₄ groups"}, {"frequency_cm-1": 443, "symmetry": "Eu (⊥ c)", "relative_intensity": 12, "raman_active": false, "kinetic_energy": "Al 64%, O 32%", "motion": "bends AlO₄ groups"}, {"frequency_cm-1": 446, "symmetry": "A2u (∥ c)", "relative_intensity": 3, "raman_active": false, "kinetic_energy": "O 47%, Al 47%", "motion": "bends AlO₄ groups"}, {"frequency_cm-1": 454, "symmetry": "Eg", "relative_intensity": null, "raman_active": true, "kinetic_energy": "Al 57%, O 42%", "motion": "bends AlO₄ groups"}, {"frequency_cm-1": 504, "symmetry": "A1g", "relative_intensity": null, "raman_active": true, "kinetic_energy": "O 63%, Al 30%", "motion": "bends AlO₄ groups"}, {"frequency_cm-1": 703, "symmetry": "Eu (⊥ c)", "relative_intensity": 100, "raman_active": false, "kinetic_energy": "O 78%, Al 22%", "motion": "stretches Al–O antisymmetrically"}, {"frequency_cm-1": 731, "symmetry": "Eg", "relative_intensity": null, "raman_active": true, "kinetic_energy": "O 82%, Al 18%", "motion": "stretches Al–O antisymmetrically"}, {"frequency_cm-1": 790, "symmetry": "A2u (∥ c)", "relative_intensity": 22, "raman_active": false, "kinetic_energy": "O 94%", "motion": "stretches Al–O"}, {"frequency_cm-1": 854, "symmetry": "A1g", "relative_intensity": null, "raman_active": true, "kinetic_energy": "O 94%", "motion": "stretches Al–O"}, {"frequency_cm-1": 906, "symmetry": "A2u (∥ c)", "relative_intensity": 43, "raman_active": false, "kinetic_energy": "O 68%, Al 31%", "motion": "stretches Al–O antisymmetrically"}, {"frequency_cm-1": 920, "symmetry": "A1g", "relative_intensity": null, "raman_active": true, "kinetic_energy": "O 68%, Al 32%", "motion": "stretches Al–O antisymmetrically"}]}}, "ground_state": {"method": "r²SCAN", "program": "dft", "energy_above_hull_meV_per_atom": 68, "magnetic_order": "none"}, "notes_on_the_results": {"notes": ["No line or strength counts as a value, since the structure is unstable.", "The Born charges, as means over directions and each element's atoms, are 2.50 for Sr, 2.86 for Al, 4.90 for Hf and −2.26 for O. A line's dipole needn't follow from the mean Born charges, since their principal values run from −3.35 to −1.74 for O.", "An imaginary frequency means that in r²SCAN the crystal would distort along that vibration. Moving the atoms along the vibration at 115i cm⁻¹ would lower the space group to Cm or C2, or further, depending on how its components are combined."]}, "run_times": {"this_property": ["r²SCAN DFPT Γ-point phonons, permittivity and Born charges with their ground state (14 atoms, 4×4×4 k-mesh, further k-points of its own for the field's response): 32 s on 16 vCPUs (Intel Xeon)."]}}